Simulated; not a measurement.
{"formula": "TaNiGa", "space_group": "F-43m", "property": "dielectric response", "method": {"name": "r²SCAN perturbation theory, at 0 K", "program": "dft"}, "notes": ["In our tests on crystals that have gaps under 1.5 eV and no Pb or Bi, the electronic permittivity was up to 40% off.", "The indices and the reflectance, at normal incidence, hold well below the gap and above the vibrations, and the polarisability is by Clausius and Mossotti's relation.", "The listed frequencies are harmonic, at Γ and transverse, with each degenerate set given once. Stability away from Γ wasn't calculated.", "The static permittivity is for a cell that keeps its shape, so it leaves out any part from a piezoelectric strain.", "The values leave out spin–orbit coupling.", "The remaining notes are on the crystal's structure and ground state.", "In an intermetallic compound, boride, carbide or silicide of a transition metal, the gap in r²SCAN can be too wide as well as too narrow.", "With spin–orbit coupling a gap in r²SCAN is usually too narrow, so it needn't be nearer the real one than the gap without."], "caution": "Some of these results are doubtful; see the notes after them.", "structure": {"cell": {"a": 5.699}, "sites": [["Ta", "4a", 0, 0, 0], ["Ni", "4c", 0.25, 0.25, 0.25], ["Ga", "4b", 0.5, 0.5, 0.5]], "relaxed_in": "r²SCAN", "starting_structure": "a calculated one from the Alexandria database"}, "values": {"static_permittivity": 30.7, "electronic_permittivity": 24.2, "ionic_permittivity": 6.43, "refractive_index": 4.92, "principal_refractive_indices": [4.924, 4.924, 4.924], "birefringence": 0.0, "reflectance_below_the_gap": 0.439, "electronic_polarisability_Å3_per_formula_unit": 9.78, "static_permittivity_tensor": [[30.7, 0, 0], [0, 30.7, 0], [0, 0, 30.7]], "electronic_permittivity_tensor": [[24.2, 0, 0], [0, 24.2, 0], [0, 0, 24.2]], "born_charges_e": [{"site": "Ta", "mean": 3.8}, {"site": "Ni", "mean": -4.47}, {"site": "Ga", "mean": 0.66}], "infrared_active_frequencies_cm-1": [203, 274], "permittivity_that_each_adds": [0.86, 5.56], "other_optical_frequencies_cm-1": [], "highest_polar_longitudinal_frequency_cm-1": 305}, "ground_state": {"method": "r²SCAN", "program": "dft", "energy_above_hull_meV_per_atom": 0, "magnetic_order": "none"}, "notes_on_the_results": {"notes": ["The k-mesh may be coarse for the vibrations. It wasn't refined further, since a small error in their forces would change the static permittivity by under 4%.", "The least direct gap is only 0.54 eV in r²SCAN, whose gaps are usually too narrow, so the electronic permittivity and the figures that grow with it may be too large. In our tests r²SCAN's ε∞ was 7% above measurement in GaAs, but 29% in Cu₂O, whose band edge has d states.", "Of the 6.43 that the ions add to the mean permittivity, 5.56 comes from the vibration at 274 cm⁻¹ (kinetic energy 79% Ni and 13% Ga) and 0.86 from that at 203 cm⁻¹ (64% Ga and 34% Ta). The polar vibrations' mean frequency, weighted by what each adds and taken over inverse squares, is 260 cm⁻¹.", "The lowest optical vibration's kinetic energy is 64% Ga and 34% Ta, and the highest one's 79% Ni and 13% Ga."], "on_the_method": {"known_error": "In our tests against measurements, in r²SCAN, electronic permittivities over 5, in transition metals' compounds, were typically 16% too high (12 crystals), and static ones from 20 to 40 were 16% off (20, mostly measured at room temperature)."}}, "run_times": {"this_property": ["r²SCAN DFPT Γ-point phonons, permittivity and Born charges with their ground state (3 atoms, 9×9×9 k-mesh, 13×13×13 k-mesh for the density and further k-points of its own for the field's response): 50 s on 4 vCPUs (AMD EPYC)."]}}